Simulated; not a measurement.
{"formula": "C18H12N2O6", "space_group": "P-1", "property": "Bader charges", "method": {"name": "r²SCAN+rVV10, with Bader's analysis of the density", "program": "our DFT code", "known_error": "In our tests on over 100 crystals, our DFT code's and VASP's mean charges of an element differed by 0.01 e in the median, and by about 0.3 e at most, in perchlorates, where our DFT code's match a calculation with all the electrons."}, "notes": ["Sites are numbered by element in the order of the structure's list, and are given only where an element's atoms differ by 0.05 e or more.", "A Bader charge is not an oxidation state: in a salt it's usually smaller, and in an alloy it also counts how the atoms share the space.", "Our own script averages the atoms' charges, and gives any maximum of the density on a bond between two like atoms of a non-metal or metalloid to those atoms.", "The remaining notes are on the crystal's structure and ground state.", "In a crystal of molecules, the gap in r²SCAN+rVV10 was typically 35 to 45% narrower than by G₀W₀ in our tests."], "structure": {"cell": {"a": 6.996, "b": 10.161, "c": 11.537, "alpha": 92.72, "beta": 103.68, "gamma": 110.38}, "sites": [["C", "2i", 0.0157, 0.4998, 0.1228], ["C", "2i", 0.0654, 0.4089, 0.9389], ["C", "2i", 0.0482, 0.0935, 0.6049], ["C", "2i", 0.0797, 0.4096, 0.0609], ["C", "2i", 0.1507, 0.9491, 0.4764], ["C", "2i", 0.1955, 0.042, 0.5798], ["C", "2i", 0.2824, 0.9829, 0.0811], ["C", "2i", 0.2979, 0.2443, 0.2979], ["C", "2i", 0.3003, 0.3482, 0.2226], ["C", "2i", 0.3134, 0.8842, 0.7576], ["C", "2i", 0.3478, 0.9173, 0.1762], ["C", "2i", 0.3782, 0.4877, 0.6426], ["C", "2i", 0.3813, 0.592, 0.5683], ["C", "2i", 0.3803, 0.8179, 0.852], ["C", "2i", 0.42, 0.1151, 0.068], ["C", "2i", 0.45, 0.0174, 0.7447], ["C", "2i", 0.4587, 0.274, 0.4025], ["C", "2i", 0.4622, 0.4824, 0.2516], ["H", "2i", 0.0273, 0.4984, 0.218], ["H", "2i", 0.1196, 0.3388, 0.8934], ["H", "2i", 0.0889, 0.1641, 0.6877], ["H", "2i", 0.1284, 0.9329, 0.0174], ["H", "2i", 0.1584, 0.8327, 0.6948], ["H", "2i", 0.1704, 0.1412, 0.2722], ["H", "2i", 0.2686, 0.9097, 0.4597], ["H", "2i", 0.248, 0.8139, 0.1897], ["H", "2i", 0.2494, 0.3855, 0.6173], ["H", "2i", 0.2798, 0.7147, 0.865], ["H", "2i", 0.4613, 0.1963, 0.463], ["H", "2i", 0.4646, 0.561, 0.1912], ["O", "2i", 0.0945, 0.4361, 0.4226], ["O", "2i", 0.1428, 0.3081, 0.1178], ["O", "2i", 0.1829, 0.1212, 0.8941], ["O", "2i", 0.2021, 0.6588, 0.4019], ["O", "2i", 0.3989, 0.0933, 0.657], ["O", "2i", 0.4768, 0.3028, 0.9599], ["N", "2i", 0.2155, 0.5604, 0.4574], ["N", "2i", 0.3562, 0.1841, 0.968]], "relaxed_in": "r²SCAN+rVV10", "starting_structure": "a measured one from the Crystallography Open Database"}, "values": {"mean_charges_e": {"C": 0.14, "H": 0.11, "O": -0.74, "N": 0.33}, "charges_of_unlike_sites_e": {"C1": -0.02, "C2": 0.01, "C3": 0.0, "C4": 0.43, "C5": -0.01, "C6": 0.44, "C7": 0.01, "C8": 0.02, "C9": 0.5, "C10": 0.01, "C11": 0.01, "C12": 0.01, "C13": 0.26, "C14": 0.02, "C15": 0.26, "C16": 0.5, "C17": 0.01, "C18": 0.0, "O1": -0.51, "O2": -1.19, "O3": -0.52, "O4": -0.51, "O5": -1.19, "O6": -0.5}, "mean_basin_volumes_Å3": {"C": 10.3, "H": 6.1, "O": 15.8, "N": 6.8}}, "ground_state": {"method": "r²SCAN+rVV10", "program": "our DFT code", "energy_above_hull_meV_per_atom": 423, "magnetic_order": "none"}, "notes_on_the_results": {"notes": ["The remaining notes are on the crystal's structure and ground state.", "Its volume ends 7% smaller than in the measured structure from which it began. The calculation leaves out thermal and zero-point expansion."]}, "run_times": {"this_property": ["Our DFT code, r²SCAN+rVV10 single point with Bader charges (76 atoms, 60 k-points): 66 s on 16 vCPUs (Intel Xeon)."]}}